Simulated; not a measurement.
{"formula": "ZrTi4N", "space_group": "C2/c", "property": "Bader charges", "method": {"name": "r²SCAN, with Bader's analysis of the density", "program": "our DFT code", "known_error": "In our tests on over 100 crystals, our DFT code's and VASP's mean charges of an element differed by 0.01 e in the median, and by about 0.3 e at most, in perchlorates, where our DFT code's match a calculation with all the electrons."}, "notes": ["Sites are numbered by element in the order of the structure's list, and are given only where an element's atoms differ by 0.05 e or more.", "A Bader charge is not an oxidation state: in a salt it's usually smaller, and in an alloy it also counts how the atoms share the space.", "Our own script averages the atoms' charges, and gives any maximum of the density on a bond between two like atoms of a non-metal or metalloid to those atoms.", "Electrons between the atoms, as in an electride, count as an atom's unless the density has a maximum there."], "structure": {"cell": {"a": 13.365, "b": 5.224, "c": 5.7, "beta": 105.36}, "sites": [["Zr", "4e", 0, 0.1026, 0.25], ["Ti", "8f", 0.1036, 0.4129, 0.9403], ["Ti", "8f", 0.2098, 0.0725, 0.6631], ["N", "4c", 0.25, 0.25, 0]], "relaxed_in": "r²SCAN", "starting_structure": "a calculated one from the Alexandria database"}, "values": {"mean_charges_e": {"Zr": -0.36, "Ti": 0.59, "N": -2.02}, "charges_of_unlike_sites_e": {"Ti1": 0.46, "Ti2": 0.72}, "mean_basin_volumes_Å3": {"Zr": 24.2, "Ti": 15.0, "N": 11.6}}, "ground_state": {"method": "r²SCAN", "program": "our DFT code", "energy_above_hull_meV_per_atom": 54, "magnetic_order": "none"}, "run_times": {"this_property": ["Our DFT code, r²SCAN single point with Bader charges (12 atoms, 512 k-points): 18 s on 16 vCPUs (AMD EPYC)."]}}